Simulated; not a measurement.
{"material": "amorphous Si₃N₄", "defect": "Hf in place of Si", "method": "These results are calculated by density functional theory, in the hybrid HSE06 unless a key names another functional. The film is modelled by 6 periodic cells, with no surface, which were chosen from 32 for a low energy, a wide gap and few dangling bonds. First learned NEP potentials quenched them from the melt at about 20 K/ps and a chosen density, with springs against gas molecules, and the learned PET-MAD-S 1.6 annealed those. r²SCAN then aged each by keeping whichever of over 100 local disturbances lowered it, and r²SCAN+rVV10 relaxed it to zero stress. Plain r²SCAN then relaxed its atoms once more. Each site is a random Si atom of a cell. The film only relaxes about the defect, and isn't melted or annealed with it, so an impurity that was there during growth may be bonded otherwise. Our plane-wave PAW DFT code relaxed each charge at fixed volume and spin, first in r²SCAN (500 eV) from distorted starts and from the neighbouring charges' structures, and then in HSE06 (450 eV) from the best of those, at Γ. Spin–orbit coupling and zero-point motion are left out. Charged cells have Kumagai and Oba's correction, and vertical levels that of Gake et al., both in our own code, with the film's dielectric constants from perturbation theory in r²SCAN, at Γ in one to three of its cells.", "known_error": "In our tests, mostly on vacancies, H and main-group guests in oxides and nitrides, a site's thermodynamic level in HSE06 moved by 0.05 eV in VASP at the same structures (root mean square), by 0.2 in a cell four times as large, and by 0.2 with 60% more starts, which moved a mean of six sites by 0.1. Most hardly moved, and a few by 1 eV or more. Those starts moved HSE06's vertical levels by 0.4 eV, and formation energies in both HSE06 and r²SCAN by 0.2, apart from two sites in Si₃N₄. Where we compared them, HSE06's gaps of such cells lay from about 1.5 eV under measured ones (SiO₂ and AlN) to about 1 over (Nb₂O₅), so whether a level near an edge is in a real film's gap isn't settled.", "check_against_measurements": "We found no measured level of an identified defect in an amorphous nitride. In HSE06, eleven vertical levels in amorphous oxides were 0.9 eV from measured absorption, photoemission and detrapping energies (root mean square), which misses our bar of 0.6, though an absorption also has the attraction that these leave out. The error in a change was 1.2 eV, against 2.1 for predicting none. HSE06's thermodynamic levels in two silicate glasses failed against redox potentials in melts: under 80% of pairs were in order, and changes were worse than predicting none. A melt compensates each charge and these cells don't, and the errors follow the defect's charge, by about 1 eV for each unit.", "definitions": "A level is the Fermi level at which two relaxed charges are equal in energy, whatever barrier lies between them. A vertical level keeps the atoms of its first charge, and has no attraction between electron and hole. Each method's edges are its own highest filled and lowest empty levels of the same cell with nothing added. They can be tail states, and they and the film's own traps can lie on the miscoordinated atoms that a fast quench leaves. U is the level at which a charge gains an electron less that at which it loses one. It is given only at sites where every carrier is on or beside the defect, and the spin on the Hf changes in both steps with no bond between anions made or broken, so its mean needn't be the difference of the mean levels. A carrier counts as spread if under about half of it lies in a sphere of 15 atoms' volume. So small a cell can't hold a shallow, hydrogen-like state. A state with no unpaired electron is spin-restricted. Each method has its own state of each charge, which is the lowest that it found, except that one with a spread carrier has to be 0.7 eV lower to count, and one with a carrier trapped elsewhere 0.5 eV. Charges that weren't tried can be lower, as the film itself can trap further carriers. A bond is any contact within 0.45 Å of the covalent radii's sum that no third atom bridges at over 80°. Formation energies have the Fermi level at the method's own valence edge, and exchange atoms with hcp Hf and Si. They leave out what the glass itself gained, where undoing the defect shows a gain. If the Hf held all the change, its formal valence would be the charge plus 4. An atom's spin or share is that in its Voronoi cell.", "charges_tried": ["+1", "0", "−1"], "site": "6 of 6", "place_angstrom": [7.69, 8.43, 1.91], "bonds_of_the_Si_that_was_there_in_r2scan": "N at 1.68, N at 1.75, N at 1.75, N at 1.76 Å", "the_host_cells_atoms_by_number_of_bonds_in_r2scan": {"N": {"2": 1, "3": 60, "4": 3}, "Si": {"4": 46, "5": 2}}, "structure_before_relaxing_made_from_the_r2scan_host": {"lattice_angstrom": [[10.866, -0.088, 0.295], [-0.088, 10.494, 0.04], [0.295, 0.04, 10.724]], "positions_angstrom": {"N1": [0.56, 8.47, 8.02], "N2": [6.77, 1.31, 4.65], "N3": [5.46, 4.02, 6.15], "N4": [11.08, 0.32, 6.67], "N5": [6.6, 5.44, 7.87], "N6": [0.58, 2.93, 6.94], "N7": [1.44, 10.17, 0.39], "N8": [7.88, 6.0, 10.3], "N9": [8.5, 2.17, 2.71], "N10": [9.16, 0.1, 4.57], "N11": [7.4, 5.54, 5.11], "N12": [8.8, 4.0, 6.97], "N13": [10.14, 1.67, 0.5], "N14": [2.56, 9.46, 6.2], "N15": [0.53, 8.18, 5.36], "N16": [10.78, 8.97, 2.85], "N17": [2.85, 3.93, 5.92], "N18": [7.27, 5.29, 2.46], "N19": [3.77, 9.6, 8.88], "N20": [6.74, 8.08, 8.52], "N21": [9.9, 2.83, 4.82], "N22": [2.49, 5.02, 10.79], "N23": [3.82, 8.86, 0.98], "N24": [2.73, 0.16, 2.77], "N25": [8.17, 10.1, 2.03], "N26": [4.64, 6.51, 2.17], "N27": [5.17, 9.72, 3.69], "N28": [9.37, 2.07, 8.68], "N29": [5.74, 4.02, 1.01], "N30": [5.74, 1.39, 2.04], "N31": [5.2, 10.49, 7.02], "N32": [3.22, 2.82, 1.86], "N33": [2.08, 2.42, 10.16], "N34": [2.97, 1.57, 7.5], "N35": [4.16, 4.04, 8.75], "N36": [0.48, 3.46, 2.01], "N37": [10.99, 0.88, 2.86], "N38": [0.36, 0.39, 8.91], "N39": [8.87, 3.8, 0.54], "N40": [10.94, 6.4, 10.22], "N41": [3.0, 8.14, 3.52], "N42": [2.31, 6.0, 8.01], "N43": [2.71, 6.46, 5.18], "N44": [4.73, 4.79, 3.91], "N45": [5.19, 7.09, 4.96], "N46": [8.89, 6.88, 6.83], "N47": [2.33, 7.55, 10.11], "N48": [9.02, 7.32, 1.6], "N49": [9.65, 6.61, 4.09], "N50": [7.03, 9.1, 5.88], "N51": [7.68, 1.71, 10.8], "N52": [6.64, 2.66, 8.36], "N53": [9.05, 9.47, 7.54], "N54": [0.88, 6.53, 1.98], "N55": [0.31, 5.39, 5.89], "N56": [9.08, 8.6, 9.98], "N57": [6.46, 8.27, 0.68], "N58": [6.57, 10.36, 9.38], "N59": [4.82, 1.87, 10.21], "N60": [4.96, 6.52, 9.99], "N61": [7.26, 7.85, 3.43], "N62": [4.25, 1.96, 4.33], "N63": [1.7, 2.18, 4.42], "N64": [8.2, 1.24, 6.52], "Si65": [0.89, 9.34, 6.56], "Si66": [2.95, 9.13, 10.43], "Si67": [10.32, 6.74, 5.67], "Si68": [1.88, 3.47, 0.88], "Si69": [6.73, 0.32, 6.06], "Si70": [2.07, 5.41, 6.33], "Si71": [3.76, 9.37, 2.68], "Si72": [5.75, 5.49, 5.22], "Si73": [10.85, 1.45, 8.01], "Si74": [4.27, 3.53, 5.05], "Si75": [6.41, 1.53, 9.67], "Si76": [9.79, 2.87, 1.7], "Si77": [5.62, 3.99, 7.84], "Si78": [1.17, 6.35, 0.41], "Si79": [3.48, 2.45, 9.13], "Si80": [1.11, 10.22, 2.11], "Si81": [9.62, 10.22, 3.07], "Si82": [3.46, 5.54, 9.41], "Si83": [9.39, 6.96, 10.65], "Si84": [1.24, 7.14, 8.8], "Si85": [5.44, 9.52, 8.44], "Si86": [6.53, 6.42, 9.26], "Si87": [8.01, 6.3, 3.68], "Si88": [8.48, 1.75, 4.43], "Si89": [5.54, 5.07, 2.37], "Si90": [2.92, 1.78, 3.28], "Si91": [7.44, 4.7, 0.83], "Si92": [6.12, 8.46, 4.52], "Si93": [4.84, 7.47, 0.77], "Si94": [11.19, 2.34, 3.77], "Si95": [7.95, 5.44, 6.74], "Si96": [9.18, 2.37, 10.31], "Si97": [10.43, 7.3, 2.68], "Si98": [4.79, 2.54, 1.08], "Si99": [10.35, 3.78, 6.24], "Si100": [3.87, 6.66, 3.83], "Si101": [8.17, 2.56, 7.61], "Si102": [7.41, 8.99, 9.97], "Si103": [7.93, 8.29, 7.11], "Si104": [7.45, 1.14, 1.7], "Si105": [10.16, 9.35, 8.9], "Si106": [2.25, 8.09, 5.03], "Si107": [3.48, 10.44, 7.3], "Si108": [5.49, 0.96, 3.66], "Si109": [2.04, 2.47, 6.17], "Si110": [0.99, 1.05, 10.33], "Si111": [9.46, 0.06, 6.2], "Hf112": [7.69, 8.43, 1.91]}}, "gap_in_hse06_ev": 3.91, "gap_in_r2scan_ev": 3.02, "levels": [{"charges": "+1/0", "above_valence_edge_in_hse06_ev": 0.29, "below_conduction_edge_in_hse06_ev": 3.62, "above_valence_edge_in_r2scan_ev": -0.22, "notes_on_hse06": ["Here a carrier lies mainly on the film's atoms beyond the defect's first neighbours at charge +1, in a trap that the film has anyway or that the defect made."]}, {"charges": "0/−1", "above_valence_edge_in_hse06_ev": 3.25, "below_conduction_edge_in_hse06_ev": 0.66, "above_valence_edge_in_r2scan_ev": 2.59}], "vertical_levels": [{"from_charge": "−1", "to_charge": "0", "above_valence_edge_in_hse06_ev": 1.7, "below_conduction_edge_in_hse06_ev": 2.21}], "states_in_hse06": [{"charge": "+1", "unpaired_electrons": 1, "carriers": "some trapped elsewhere in the film", "lowest_of_the_charges_tried_at_fermi_levels": "below 0.29 eV", "formation_energy_in_r2scan_ev": 0.53, "correction_included_in_hse06_ev": 0.51, "bonds_of_the_added_Hf": "N at 1.95, N at 2.00, N at 2.02, N at 2.04, N at 2.67 Å", "atoms_with_most_spin": [{"atom": "N54", "spin": 0.79, "from_the_added_atom_angstrom": 4.6, "bonds": "Si at 1.69, Si at 1.71 Å"}], "unpaired_electrons_tried_in_either_method": [1], "starts": {"HSE06": 3, "r²SCAN": 14}, "largest_force_ev_per_angstrom": 0.014, "relaxed_positions_of_atoms_that_moved_over_0.15_angstrom": {"N9": [8.5, 2.34, 2.76], "N25": [8.26, 10.34, 2.05], "N48": [9.18, 7.07, 1.56], "N54": [1.01, 6.59, 1.98], "N57": [6.22, 8.2, 0.41], "N61": [7.4, 7.82, 3.61], "Si93": [4.69, 7.43, 0.69], "Si102": [7.34, 8.95, 9.83], "Si104": [7.48, 1.31, 1.73]}}, {"charge": "0", "unpaired_electrons": 0, "lowest_of_the_charges_tried_at_fermi_levels": "above 0.29 eV and below 3.25 eV", "formation_energy_in_r2scan_ev": 0.31, "bonds_of_the_added_Hf": "N at 1.95, N at 2.00, N at 2.03, N at 2.03, N at 2.64 Å", "unpaired_electrons_tried_in_either_method": [0], "starts": {"HSE06": 1, "r²SCAN": 7}, "largest_force_ev_per_angstrom": 0.037, "relaxed_positions_of_atoms_that_moved_over_0.15_angstrom": {"N9": [8.5, 2.35, 2.76], "N25": [8.25, 10.35, 2.06], "N48": [9.18, 7.04, 1.57], "N54": [1.04, 6.6, 1.97], "N57": [6.24, 8.2, 0.41], "N61": [7.38, 7.82, 3.59], "Si83": [9.43, 6.82, 10.61], "Si93": [4.7, 7.43, 0.69], "Si102": [7.35, 8.95, 9.84], "Si104": [7.48, 1.32, 1.74]}}, {"charge": "−1", "unpaired_electrons": 1, "carriers": "on or beside the defect", "lowest_of_the_charges_tried_at_fermi_levels": "above 3.25 eV", "formation_energy_in_r2scan_ev": 2.9, "correction_included_in_hse06_ev": -0.09, "bonds_of_the_added_Hf": "N at 2.00, N at 2.02, N at 2.04, N at 2.10, N at 2.56 Å", "atoms_with_most_spin": [{"atom": "Si102", "spin": 0.38, "from_the_added_atom_angstrom": 2.6, "bonds": "N at 1.72, N at 1.73, N at 1.82, N at 1.91 Å"}, {"atom": "Hf112", "spin": 0.19}], "other_minima": [{"uncorrected_energy_over_this_in_hse06_ev": -0.4, "unpaired_electrons": 1, "carriers": "some trapped elsewhere in the film"}], "unpaired_electrons_tried_in_either_method": [1], "starts": {"HSE06": 2, "r²SCAN": 8}, "largest_force_ev_per_angstrom": 0.05, "relaxed_positions_of_atoms_that_moved_over_0.15_angstrom": {"N9": [8.5, 2.34, 2.77], "N25": [8.27, 10.35, 2.11], "N40": [11.01, 6.27, 10.15], "N48": [9.19, 7.02, 1.55], "N54": [1.03, 6.57, 1.97], "N56": [9.05, 8.44, 10.0], "N57": [6.21, 7.94, 0.29], "N60": [4.83, 6.42, 9.9], "Si83": [9.44, 6.76, 10.59], "Si93": [4.65, 7.36, 0.67], "Hf112": [7.74, 8.46, 1.63]}}]}